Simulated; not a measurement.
{"formula": "Li2ZrF6", "space_group": "P-31m", "property": "the electronic and static permittivities, Born charges and optical vibrations at Γ", "method": {"name": "the dielectric response, starting from the crystal as relaxed in r²SCAN+rVV10", "program": "our DFT code", "run_in": "r²SCAN+rVV10", "as_run": ["Our DFT code calculated the response to a field by perturbation theory in r²SCAN, and the vibrations at Γ from displacements in r²SCAN+rVV10, for the relaxed crystal."], "by_quantity": ["birefringence: r²SCAN, of the electrons alone, at long wavelengths; in size", "electronic permittivity: r²SCAN", "refractive index: r²SCAN, of the electrons alone, at long wavelengths"], "in_general": "Perturbation theory gives the electronic permittivity and, except in most magnets, the Born charges. Where it can't take the ground state's functional, another stands in. Harmonic vibrations give the ions' part. Against measurements, r²SCAN's electronic permittivity was typically 5% off (HSE06's 2%), at worst 31% high or 66% low, and the top frequency 3%. Across 120 crystals, r²SCAN's static permittivity was typically 4% off below 20, and 21% above. Our DFT code gives the electrons' response and force constants. A repeat uses VASP. Our own scripts take slopes where runs give only forces or Berry phases, impose symmetry and sum rules, find the modes, and apply Gonze and Lee's formulas."}, "notes": ["Our DFT code calculated the response to a field by perturbation theory in r²SCAN, and the vibrations at Γ from displacements in r²SCAN+rVV10, for the relaxed crystal."], "values": {"electronic_permittivity": "2.28 (in r²SCAN)", "static_permittivity": 8.8, "refractive_index": "1.51 (in r²SCAN)", "birefringence": "0.008 (in r²SCAN)", "lowest_optical_vibration_at_Γ_in_cm⁻¹": 162, "highest_vibration_at_Γ_without_the_longitudinal_shift_in_cm⁻¹": 584, "highest_vibration_at_Γ_with_the_longitudinal_shift_in_cm⁻¹": 643}, "structure": {"cell": {"a": 4.921, "c": 4.624}, "sites": [["Li", "2c", "1/3", "2/3", 0], ["Zr", "1b", 0, 0, 0.5], ["F", "6k", 0.3322, 0, 0.2427]], "relaxed_in": "r²SCAN+rVV10", "starting_structure": "a measured one from the Crystallography Open Database"}, "notes_on_the_results": {"notes": ["Electronic permittivity ε∞, with the ions held: 2.27 in the plane of a and b and 2.30 along c, with a mean of 2.28. Well below the gap and above the vibrations, the mean gives a refractive index of 1.510, and the birefringence is 0.008, with the higher index for a field along c.", "Born charges in e, as means over directions: Li +1.18, Zr +4.59, F −1.16 (principal values −1.94, −0.79 and −0.75).", "Static permittivity, with the ions free and the cell held: 8.11 in the plane of a and b and 10.3 along c, with a mean of 8.83. Of the 6.55 that the ions add to the mean, 1.66 comes from the vibration at 339 cm⁻¹ (kinetic energy 90% Li), 1.47 from that at 162 cm⁻¹ (70% F and 29% Zr) and 1.47 from that at 174 cm⁻¹ (76% F and 24% Zr). The polar vibrations' mean frequency, weighted by what each adds and taken over inverse squares, is 222 cm⁻¹.", "Optical vibrations at Γ, without the longitudinal shift, in cm⁻¹: 162*, 170 (×2), 174* (×2), 212, 243* (×2), 254 (×2), 278, 300, 307, 339* (×2), 361*, 408 (×2), 456* (×2), 487 (×2), 499*, 584. Those marked * are infrared-active. The lowest one's kinetic energy is 70% F and 29% Zr, and the highest one's 100% F. With the field that a long polar wave brings, the highest frequency in any direction is 643 cm⁻¹, and that vibration's kinetic energy is 58% F, 23% Zr and 20% Li."]}, "run_times": {"this_calculation": ["Our DFT code, r²SCAN+rVV10 finite-difference Γ-point phonons with their ground state (9 atoms, 5×5×5 k-mesh): 20 s on 16 vCPUs (Intel Xeon).", "Our DFT code, r²SCAN DFPT permittivity and Born charges with their ground state (9 atoms, 5×5×5 k-mesh, 5×5×5 k-mesh for the density and further k-points of its own for the field's response): 5 s on 4 vCPUs (AMD EPYC).", "Together these used 5.7 vCPU-minutes."]}}